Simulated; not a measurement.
{"formula": "LiFePO4", "space_group": "Pnma", "property": "relaxed structure and ground state", "method": {"name": "r²SCAN", "program": "VASP 6.6.1", "in_general": "The crystal is relaxed with density functional theory in VASP, a plane-wave PAW code, using r²SCAN, a meta-GGA functional, with spin. DFT starts from a learned potential's guess (PET-MAD or PET-OMat) where that lies near the starting structure, and from the starting structure too where the guess goes far. A few collinear magnetic orders are tried wherever a moment survives, and the relaxation keeps the starting symmetry unless such an order lowers it. All this is at 0 K, for perfectly ordered crystals, without zero-point energy, spin–orbit coupling, a Hubbard U or long-range dispersion forces. VASP gives the energies, forces and stresses, and our own optimiser moves the atoms and the cell, with the stress corrected for the finite cutoff."}, "values": {"volume_Å3_per_atom": 10.29, "density_g_per_cm3": 3.64, "formation_energy_eV_per_atom": -2.226, "cohesive_energy_eV_per_atom": 5.21, "band_gap_eV": 1.38, "least_direct_gap_eV": 1.4, "magnetic_order": "antiferromagnetic", "net_spin_moment_μB_per_formula_unit": 0.0, "largest_atomic_spin_moment_μB": 3.4}, "structure": {"cell": {"a": 10.291, "b": 5.988, "c": 4.676}, "sites": [["Li", "4a", 0, 0, 0], ["Fe", "4c", 0.2183, 0.25, 0.4724], ["P", "4c", 0.4057, 0.25, 0.9196], ["O", "4c", 0.0436, 0.25, 0.7081], ["O", "4c", 0.405, 0.25, 0.2452], ["O", "8d", 0.1659, 0.5456, 0.2869]], "relaxed_in": "r²SCAN", "starting_structure": "a measured one from the Crystallography Open Database", "before_relaxation": {"space_group": "Pnma", "cell": {"a": 10.336, "b": 6.006, "c": 4.693}, "sites": [["Li", "4a", 0, 0, 0], ["Fe", "4c", 0.2178, 0.25, 0.4749], ["P", "4c", 0.4051, 0.25, 0.9184], ["O", "4c", 0.0426, 0.25, 0.7055], ["O", "4c", 0.4029, 0.25, 0.2431], ["O", "8d", 0.1657, 0.5468, 0.285]]}}, "measured": ["Measured at 293 K: a = 10.336 Å, b = 6.006 Å and c = 4.693 Å (Janssen et al., Chemistry of Materials, 2013; COD 4001845). The relaxed volume is 1.1% smaller. In the measured cell, the relaxed fractional coordinates put every atom within 0.03 Å of its measured place."], "notes_on_the_results": {"notes": ["Relaxed LiFePO₄: space group Pnma, 28 atoms in the primitive cell, 10.29 Å³ per atom, 3.64 g/cm³", "Neighbours: Li has 6 O (2 at 2.07, 2 at 2.15 and 2 at 2.19 Å) [LiO₆ octahedron, angles 71 to 109°]. Fe has 6 O at 2.04 to 2.25 Å [FeO₆ octahedron, uneven bonds, angles 66 to 120°]. P has 4 O (1 at 1.52, 1 at 1.54 and 2 at 1.56 Å). O1 has 1 P at 1.54 Å, 2 Li at 2.07 Å and 1 Fe at 2.11 Å. O2 has 1 P at 1.52 Å, 2 Li at 2.15 Å and 1 Fe at 2.20 Å. O3 has 1 P at 1.56 Å, 2 Fe at 2.04 and 2.25 Å and 1 Li at 2.19 Å. The shortest Li–Li distance is 2.99 Å, Li–Fe 3.27 Å and Fe–Fe 3.85 Å.", "Formation energy: −2.226 eV per atom, from bcc Li (space group Im-3m), ferromagnetic bcc Fe (space group Im-3m), black P (space group Cmce; measured enthalpies start from red P or else from white P, which lies higher) and O₂ molecules.", "Magnetism: antiferromagnetic, with no net moment. Spins are opposed in all of the Fe–Fe pairs at 3.85 Å and in none at 4.68 Å. The spins form alternating (010) layers, 3.0 Å apart. The moments within atomic spheres, whose radii are about 0.4 of each atom's shortest bond and so grow with it, are Fe ±3.40 μB.", "This is the lowest state found from 15 collinear starts. On the structure relaxed from parallel spins, rougher runs with fewer k-points give the states these energies in meV per Fe, by the share of Fe–Fe pairs that are opposed: this order (all at 3.85 Å, none at 4.68 Å and none at 5.55 Å), −20; half at 3.85 Å, all at 4.68 Å and none at 5.55 Å, −18.1; half at 3.85 Å, all at 4.68 Å and all at 5.55 Å, −17.7; half at 3.85 Å, all at 4.68 Å and half at 5.55 Å, −17.0; parallel, 0. With the full k-points, and relaxed only where that promised a gain, this state lies 20 meV per Fe below parallel spins. This order promised next to none, so its structure is the one to which the parallel start relaxed. The list leaves out further states, from −16.4 up.", "Band gap (r²SCAN): 1.38 eV, indirect, from the zone-boundary point k = (0, 0.5, 0.5) to Γ. The least direct gap is 1.40 eV, at the zone-boundary point k = (0, 0.5, 0.5). Here k is in the reciprocal axes of the conventional cell."]}, "run_times": {"this_calculation": ["The learned potential PET-OMat, first guess at the structure, which DFT may not use (28 atoms): 9 s on 4 vCPUs (Intel Xeon).", "VASP, r²SCAN single point, 10 runs (28 atoms, light settings): from 2.9 min (18 k-points) to 21 min (24 k-points, spin-polarised) on 4 vCPUs (AMD EPYC), summing to 95 min.", "VASP, r²SCAN single point, 11 runs (spin-polarised): from 6.4 min (56 atoms, 8 k-points, light settings) to 15 min (28 atoms, 105 k-points) on 16 vCPUs, summing to 2.0 h.", "The learned potential PET-OMat, finite-difference Hessian to precondition DFT's relaxation (28 atoms): 14 s on 4 vCPUs (Intel Xeon).", "VASP, r²SCAN relaxation (28 atoms, 16 k-points, spin-polarised, 4 steps): 26 min on 16 vCPUs (AMD EPYC).", "VASP, r²SCAN single point with band energies (28 atoms, 105 k-points, bands at 97 k-points, spin-polarised): 43 min on 16 vCPUs (Intel Xeon).", "Together these used 57 vCPU-hours."]}}